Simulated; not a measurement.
{"formula": "YCr2O6", "space_group": "P-31m", "property": "magnetic ordering temperature, exchange couplings and magnons", "method": {"name": "r²SCAN linear response, with a classical Monte Carlo", "program": "The DFT code and UppASD 6.0.2"}, "notes": ["The spins are turned slightly, with all the electrons free to relax, and the energy is mapped on E = −Σ J e·e over pairs of unit vectors, so a positive J favours parallel spins.", "The response leaves out the U with which the crystal was relaxed.", "The Curie–Weiss temperature is much rougher than an ordering temperature, and can have the wrong sign where couplings compete.", "A coupling's neighbours are the number of such pairs that an atom of its first site has, on average.", "The remaining notes are on the crystal's structure and ground state.", "r²SCAN+U can choose the wrong magnetic order, or give one to a crystal that really has none."], "caution": "Some of these results are doubtful; see the notes after them.", "values": {"curie_temperature_K": 634, "mean_field_temperature_K": 1000, "curie_weiss_temperature_K": 1000, "model_keeps_the_order": true, "magnon_bandwidth_meV": 674, "spin_wave_stiffness_meV_Å2": 644, "exchange_stiffness_pJ_per_m": 7.6, "mean_spins_with_what_they_induce_μB": {"Cr": 1.5}, "chief_couplings": [{"pair": "Cr–Cr", "distance_Å": 2.86, "neighbours": 3, "J_meV": 75.6}, {"pair": "Cr–Cr", "distance_Å": 4.79, "neighbours": 2, "J_meV": 6.7}, {"pair": "Cr–Cr", "distance_Å": 4.95, "neighbours": 6, "J_meV": -1.4}, {"pair": "Cr–Cr", "distance_Å": 5.58, "neighbours": 6, "J_meV": 2.6}, {"pair": "Cr–Cr", "distance_Å": 5.71, "neighbours": 3, "J_meV": 2.4}]}, "structure": {"cell": {"a": 4.946, "c": 4.793}, "sites": [["Y", "1a", 0, 0, 0], ["Cr", "2d", "1/3", "2/3", 0.5], ["O", "6k", 0.3721, 0, 0.2838]], "relaxed_in": "r²SCAN+U (U = 1 eV on Cr)", "starting_structure": "a calculated one from the Open Quantum Materials Database"}, "ground_state": {"method": "r²SCAN+U", "program": "dft", "energy_above_hull_meV_per_atom": 102, "magnetic_order": "ferromagnetic"}, "notes_on_the_results": {"notes": ["An oxide or a halide without a gap is often a false metal, whose couplings can be far from the real crystal's.", "In this calculation it is a metal.", "All of one atom's couplings add up to: Cr +260 meV. The model fades them out between 12 and 24 Å, and each sum is of the faded ones, though the chief couplings are given whole.", "In the model this order is stable against every small turn, so no spiral, canting or other order lies lower.", "The magnons are from linear spin-wave theory without anisotropy. Their stiffness is the geometric mean of three principal values that run from 540 to 700 meV Å². The higher magnons would be broadened by the electrons' spin flips.", "The response is on a k-mesh of 1,100 points, with a smearing of 0.1 eV.", "A metal's distant couplings converge slowly. In our test on 142 metals of up to 16 atoms, by the force theorem, a k-mesh 1.5 times as fine, with the couplings faded out by 36 Å, changed the mean-field temperature by a median 1%. It changed those stiffnesses and magnon speeds that we would give as values by a median 3%, and one in ten by over 14%, and it reversed the order's stability against small turns in 9 of the metals.", "The remaining notes are on the crystal's structure and ground state.", "The Cr ions lie on a symmetry axis and, by a rough count from the net moment, may have their d level partly filled, and no run started from a Jahn–Teller distortion that alternates from ion to ion. So r²SCAN+U could have missed a gap that needs such a distortion, or an order of the orbitals or charges.", "The crystal comes out as a metal with its U, which suits insulators: a U favours moments, and an order of charges or orbitals that would open a gap can be missed."]}, "run_times": {"this_property": ["r²SCAN single point (9 atoms, 150 k-points, spin-polarised, light settings): 11 s on 4 vCPUs (Intel Xeon).", "r²SCAN single point with exchange couplings (9 atoms, 1,100 k-points, spin-polarised): 8.6 min on 4 vCPUs (Intel Xeon).", "UppASD, classical Heisenberg Monte Carlo temperature scan with the model's ground state and spin waves (2 spins and 1,132 couplings per cell, supercells of some thousands of spins): 3.4 min on 2 vCPUs (AMD EPYC).", "Together these used 42 vCPU-minutes."]}}